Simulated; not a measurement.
{"formula": "LaAu7Ga5", "space_group": "Imm2", "property": "orbital make-up of the electronic states", "method": {"name": "r²SCAN, with Löwdin's projections of the states", "program": "our DFT code", "known_error": "In our tests on 61 crystals, our DFT code and VASP agreed within 0.05 eV on a centre and 1 point on a share nine times in ten, but another choice of orbitals often changes a share by 10 to 60% of itself, and typically moves a centre by 0.1 eV, or by 0.3 for an early metal's d and 0.7 for a metal's p."}, "notes": ["Our DFT code projects the states on free atoms' orbitals, made orthogonal by Löwdin's method, and our own script averages over energy, so counts and shares are approximate.", "A shell's centre is the mean energy of the middle 80% of its filled states, over all its element's atoms, and its marks are the means around their 10% and 90% points. Its count includes its share of the bonds, so a formally empty shell has one too.", "Energies are from the Fermi level, and states are counted down to −12 eV, or −17 for La 5d, Ga 4s and Ga 4p. A shell may have gaps between its marks, so its centre is a mean and needn't be a level. Weight in a distant band can pull a mark far out, and the centre too.", "Densities of states are of both spins, and are converged to about 5%, except beside narrow peaks and in dips. Those at the Fermi level are averaged over about 0.1 eV, so beside a steep edge they take in its tail.", "The rest of the states lies in shells that aren't named, such as most elements' outer s, or in no orbital, as between the atoms. Most metals' empty p shells aren't projected on, so their neighbours' counts and shares take in part of that weight.", "The d shell of La is wide enough to take in part of the neighbours' states, so its weight in the filled states and at the Fermi level can be too high.", "The f shell of La is empty in the free atom, so its count is mixed in from other states, and its weight in the filled states and at the Fermi level depends much on the projection.", "These states are calculated without spin–orbit coupling, which would split Au 5d."], "structure": {"cell": {"a": 5.52, "b": 9.45, "c": 9.101}, "sites": [["La", "2a", 0, 0, 0], ["Au", "2a", 0, 0, 0.3282], ["Au", "2a", 0, 0, 0.6606], ["Au", "2b", 0, 0.5, 0.2746], ["Au", "4d", 0, 0.3019, 0.5188], ["Au", "4d", 0, 0.3403, 0.9896], ["Ga", "2b", 0, 0.5, 0.742], ["Ga", "8e", 0.2427, 0.257, 0.2561]], "relaxed_in": "r²SCAN", "starting_structure": "a calculated one from the Alexandria database"}, "values": {"filled_shells": {"La 5d": {"electrons_per_atom": 2.3, "centre_eV": -3.27, "lower_mark_eV": -7.5, "upper_mark_eV": -0.4}, "La 4f": {"electrons_per_atom": 0.2, "centre_eV": -2.83, "lower_mark_eV": -6.0, "upper_mark_eV": -0.3}, "Au 5d": {"electrons_per_atom": 9.6, "centre_eV": -5.02, "lower_mark_eV": -6.5, "upper_mark_eV": -3.4}, "Ga 4s": {"electrons_per_atom": 1.2, "centre_eV": -7.08, "lower_mark_eV": -10.5, "upper_mark_eV": -1.3}, "Ga 4p": {"electrons_per_atom": 2.3, "centre_eV": -4.47, "lower_mark_eV": -8.7, "upper_mark_eV": -0.8}}, "states_at_the_fermi_level_per_eV_per_atom": 0.24, "mean_states_per_eV_per_atom_in_ranges_from_the_fermi_level": {"−1.5 to 0 eV": 0.33, "−0.3 to 0 eV": 0.26, "0 to 0.3 eV": 0.3, "0 to 1.5 eV": 0.36}, "shares_at_the_fermi_level_percent": {"Ga 4p": 32, "Au 5d": 15, "La 5d": 15, "Ga 4s": 11, "La 4f": 2, "the rest": 25}, "states_at_the_fermi_level_per_eV_per_atom_of_its_element": {"La 5d": 0.46, "La 4f": 0.068, "Au 5d": 0.069, "Ga 4s": 0.072, "Ga 4p": 0.2}}, "ground_state": {"method": "r²SCAN", "program": "our DFT code", "energy_above_hull_meV_per_atom": 93, "magnetic_order": "none"}, "notes_on_the_results": {"notes": ["Within 1.5 eV of the Fermi level the density of states, per eV and atom and averaged over about 0.1 eV, is highest (0.44) at the upper end of that range. Within 1.5 eV of the Fermi level it is lowest (0.23) at −0.05 eV."]}, "run_times": {"this_property": ["Our DFT code, r²SCAN single point with density of states (13 atoms, 8×8×8 k-mesh, 14×14×14 k-mesh for the density of states): 5.1 min on 16 vCPUs (Intel Xeon)."]}}